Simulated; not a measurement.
{"series": "Co adatoms at steps of Ag", "what_changes": "the step", "about": "These values are gathered from the members' own records, and the series may have further members that aren't given here. A pair of members is compared in the methods that have both. The methods disagree on it if two put it in opposite orders, each by more than any stated margin, and it's otherwise too close to tell if one is within that margin. Signs are counted likewise. A percentage is null where the mean size is within the margin. Agreement between methods doesn't show that they're right.", "quantities": [{"quantity": "barrier for hopping along the step's foot, in eV", "methods_and_checks": ["Plane-wave PAW in the DFT code. Sites and paths were searched on a learned potential that was corrected to each member's first method, and were converged in every semilocal one, while any hybrid's values are single points. The steps lie only four to six rows apart, and wider terraces weren't tried. That, the slab's thinness and its k-mesh can each move a small value by a large part of itself. A barrier for hopping is the highest saddle on the lowest route that was found from the adatom's lowest site to a copy of it, less that site's energy. Against 5 measured barriers along steps, r²SCAN+rVV10's median error is 35% (0.27 eV), and against 10 measured Ehrlich–Schwoebel barriers it is 0.15 eV (120% of their mean size), with 0.68 eV the worst. PBEsol's are 39% and 136%, and RPBE's 30% and 98%. Always guessing the median measured value would err by 18% and 0.05 eV (44%), so both miss our marks. It was noticed afterwards that one measured descent probably counts from a trap at the step's brink. Counted so, r²SCAN+rVV10's median error falls to 0.10 eV (85%), which still misses. Real steps have kinks, at which descent can be easier."], "members": [{"member": "a B step (with a triangular microfacet) of Ag(111)", "r²SCAN+rVV10": 0.345, "PBEsol": 0.345, "RPBE": 0.276}, {"member": "a close-packed step of Ag(100)", "r²SCAN+rVV10": 0.432, "PBEsol": 0.503, "RPBE": 0.368}, {"member": "an A step (with a square microfacet) of Ag(111)", "r²SCAN+rVV10": 0.391, "PBEsol": 0.473, "RPBE": 0.35}], "agreement": {"margin": 0.02, "all methods": {"on_each_member's_sign": {"agree": 3, "disagree": 0}, "on_each_pair's_order": {"agree": 2, "disagree": 0, "too_close_to_tell": 1}}, "PBEsol against r²SCAN+rVV10": {"on_each_member's_sign": {"agree": 3, "disagree": 0}, "on_each_pair's_order": {"agree": 3, "disagree": 0}, "mean_difference": 0.051, "mean_absolute_difference_as_percent_of_the_mean_size": 13.1, "mean_absolute_difference_in_changes_between_members_as_percent_of_their_mean_size": 94.3}, "RPBE against r²SCAN+rVV10": {"on_each_member's_sign": {"agree": 3, "disagree": 0}, "on_each_pair's_order": {"agree": 2, "disagree": 0, "too_close_to_tell": 1}, "mean_difference": -0.058, "mean_absolute_difference_as_percent_of_the_mean_size": 14.9, "mean_absolute_difference_in_changes_between_members_as_percent_of_their_mean_size": 32.2}}}, {"quantity": "Ehrlich–Schwoebel barrier, by a hop, in eV", "methods_and_checks": ["Plane-wave PAW in the DFT code. Sites and paths were searched on a learned potential that was corrected to each member's first method, and were converged in every semilocal one, while any hybrid's values are single points. The steps lie only four to six rows apart, and wider terraces weren't tried. That, the slab's thinness and its k-mesh can each move a small value by a large part of itself. An Ehrlich–Schwoebel barrier is the descent's saddle less that of the terrace's hop. Against 5 measured barriers along steps, r²SCAN+rVV10's median error is 35% (0.27 eV), and against 10 measured Ehrlich–Schwoebel barriers it is 0.15 eV (120% of their mean size), with 0.68 eV the worst. PBEsol's are 39% and 136%, and RPBE's 30% and 98%. Always guessing the median measured value would err by 18% and 0.05 eV (44%), so both miss our marks. It was noticed afterwards that one measured descent probably counts from a trap at the step's brink. Counted so, r²SCAN+rVV10's median error falls to 0.10 eV (85%), which still misses. Real steps have kinks, at which descent can be easier."], "members": [{"member": "a B step (with a triangular microfacet) of Ag(111)", "r²SCAN+rVV10": 0.432, "PBEsol": 0.465, "RPBE": 0.3}, {"member": "a close-packed step of Ag(100)", "r²SCAN+rVV10": 0.305, "PBEsol": 0.297, "RPBE": 0.157}, {"member": "an A step (with a square microfacet) of Ag(111)", "r²SCAN+rVV10": 0.488, "PBEsol": 0.55, "RPBE": 0.354}], "agreement": {"margin": 0.02, "all methods": {"on_each_member's_sign": {"agree": 3, "disagree": 0}, "on_each_pair's_order": {"agree": 3, "disagree": 0}}, "PBEsol against r²SCAN+rVV10": {"on_each_member's_sign": {"agree": 3, "disagree": 0}, "on_each_pair's_order": {"agree": 3, "disagree": 0}, "mean_difference": 0.029, "mean_absolute_difference_as_percent_of_the_mean_size": 8.4, "mean_absolute_difference_in_changes_between_members_as_percent_of_their_mean_size": 38.3}, "RPBE against r²SCAN+rVV10": {"on_each_member's_sign": {"agree": 3, "disagree": 0}, "on_each_pair's_order": {"agree": 3, "disagree": 0}, "mean_difference": -0.138, "mean_absolute_difference_as_percent_of_the_mean_size": 33.8, "mean_absolute_difference_in_changes_between_members_as_percent_of_their_mean_size": 8.7}}}, {"quantity": "Ehrlich–Schwoebel barrier, by exchange, in eV", "methods_and_checks": ["Plane-wave PAW in the DFT code. Sites and paths were searched on a learned potential that was corrected to each member's first method, and were converged in every semilocal one, while any hybrid's values are single points. The steps lie only four to six rows apart, and wider terraces weren't tried. That, the slab's thinness and its k-mesh can each move a small value by a large part of itself. An Ehrlich–Schwoebel barrier is the descent's saddle less that of the terrace's hop. Against 5 measured barriers along steps, r²SCAN+rVV10's median error is 35% (0.27 eV), and against 10 measured Ehrlich–Schwoebel barriers it is 0.15 eV (120% of their mean size), with 0.68 eV the worst. PBEsol's are 39% and 136%, and RPBE's 30% and 98%. Always guessing the median measured value would err by 18% and 0.05 eV (44%), so both miss our marks. It was noticed afterwards that one measured descent probably counts from a trap at the step's brink. Counted so, r²SCAN+rVV10's median error falls to 0.10 eV (85%), which still misses. Real steps have kinks, at which descent can be easier."], "members": [{"member": "a B step (with a triangular microfacet) of Ag(111)", "r²SCAN+rVV10": 0.027, "PBEsol": -0.001, "RPBE": -0.019}, {"member": "a close-packed step of Ag(100)", "r²SCAN+rVV10": -0.274, "PBEsol": -0.415, "RPBE": -0.323}, {"member": "an A step (with a square microfacet) of Ag(111)", "r²SCAN+rVV10": 0.167, "PBEsol": 0.153, "RPBE": 0.093}], "agreement": {"margin": 0.02, "all methods": {"on_each_member's_sign": {"agree": 2, "disagree": 0, "too_close_to_tell": 1}, "on_each_pair's_order": {"agree": 3, "disagree": 0}}, "PBEsol against r²SCAN+rVV10": {"on_each_member's_sign": {"agree": 2, "disagree": 0, "too_close_to_tell": 1}, "on_each_pair's_order": {"agree": 3, "disagree": 0}, "mean_difference": -0.061, "mean_absolute_difference_as_percent_of_the_mean_size": 39.1, "mean_absolute_difference_in_changes_between_members_as_percent_of_their_mean_size": 28.8}, "RPBE against r²SCAN+rVV10": {"on_each_member's_sign": {"agree": 2, "disagree": 0, "too_close_to_tell": 1}, "on_each_pair's_order": {"agree": 3, "disagree": 0}, "mean_difference": -0.0563, "mean_absolute_difference_as_percent_of_the_mean_size": 36.1, "mean_absolute_difference_in_changes_between_members_as_percent_of_their_mean_size": 6.3}}}, {"quantity": "energy at the step's foot, from the terrace, in eV", "methods_and_checks": ["Plane-wave PAW in the DFT code. Sites and paths were searched on a learned potential that was corrected to each member's first method, and were converged in every semilocal one, while any hybrid's values are single points. The steps lie only four to six rows apart, and wider terraces weren't tried. That, the slab's thinness and its k-mesh can each move a small value by a large part of itself. It is negative where the step's foot binds the adatom more strongly than the terrace does. It wasn't checked against measurements."], "members": [{"member": "a B step (with a triangular microfacet) of Ag(111)", "r²SCAN+rVV10": -0.685, "PBEsol": -0.729, "RPBE": -0.515}, {"member": "a close-packed step of Ag(100)", "r²SCAN+rVV10": -0.378, "PBEsol": -0.377, "RPBE": -0.27}, {"member": "an A step (with a square microfacet) of Ag(111)", "r²SCAN+rVV10": -0.717, "PBEsol": -0.766, "RPBE": -0.554}], "agreement": {"margin": 0.02, "all methods": {"on_each_member's_sign": {"agree": 3, "disagree": 0}, "on_each_pair's_order": {"agree": 3, "disagree": 0}}, "PBEsol against r²SCAN+rVV10": {"on_each_member's_sign": {"agree": 3, "disagree": 0}, "on_each_pair's_order": {"agree": 3, "disagree": 0}, "mean_difference": -0.0307, "mean_absolute_difference_as_percent_of_the_mean_size": 5.3, "mean_absolute_difference_in_changes_between_members_as_percent_of_their_mean_size": 14.7}, "RPBE against r²SCAN+rVV10": {"on_each_member's_sign": {"agree": 3, "disagree": 0}, "on_each_pair's_order": {"agree": 3, "disagree": 0}, "mean_difference": 0.147, "mean_absolute_difference_as_percent_of_the_mean_size": 24.8, "mean_absolute_difference_in_changes_between_members_as_percent_of_their_mean_size": 18.3}}}, {"quantity": "adsorption energy at the step's foot, in eV", "methods_and_checks": ["Plane-wave PAW in the DFT code. Sites and paths were searched on a learned potential that was corrected to each member's first method, and were converged in every semilocal one, while any hybrid's values are single points. The steps lie only four to six rows apart, and wider terraces weren't tried. That, the slab's thinness and its k-mesh can each move a small value by a large part of itself. An adsorption energy is from the clean slab and the free atom, and is negative where the atom binds. Against 26 measured adsorption energies of metal atoms, nearly all on metals, r²SCAN+rVV10's median error is 26% (0.53 eV; always guessing the measured median gives 15%), and it binds too strongly in 21. That misses our mark of 10%."], "members": [{"member": "a B step (with a triangular microfacet) of Ag(111)", "r²SCAN+rVV10": -3.328, "PBEsol": -3.546, "RPBE": -2.449}, {"member": "a close-packed step of Ag(100)", "r²SCAN+rVV10": -3.285, "PBEsol": -3.515, "RPBE": -2.378}, {"member": "an A step (with a square microfacet) of Ag(111)", "r²SCAN+rVV10": -3.321, "PBEsol": -3.552, "RPBE": -2.445}], "agreement": {"margin": 0.02, "all methods": {"on_each_member's_sign": {"agree": 3, "disagree": 0}, "on_each_pair's_order": {"agree": 2, "disagree": 0, "too_close_to_tell": 1}}, "PBEsol against r²SCAN+rVV10": {"on_each_member's_sign": {"agree": 3, "disagree": 0}, "on_each_pair's_order": {"agree": 2, "disagree": 0, "too_close_to_tell": 1}, "mean_difference": -0.226, "mean_absolute_difference_as_percent_of_the_mean_size": 6.8, "mean_absolute_difference_in_changes_between_members_as_percent_of_their_mean_size": 30.2}, "RPBE against r²SCAN+rVV10": {"on_each_member's_sign": {"agree": 3, "disagree": 0}, "on_each_pair's_order": {"agree": 2, "disagree": 0, "too_close_to_tell": 1}, "mean_difference": 0.887, "mean_absolute_difference_as_percent_of_the_mean_size": 26.8, "mean_absolute_difference_in_changes_between_members_as_percent_of_their_mean_size": 72.1}}}]}